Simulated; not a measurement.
{"formula": "Ta2NbPt3", "space_group": "Pmma", "property": "electric field gradients and quadrupole couplings", "method": {"name": "r²SCAN", "program": "dft", "known_error": "These runs use's own PAW data, which differ from the ground state's."}, "notes": ["The gradients are for atoms at rest. Vzz is the tensor's principal value of largest size. A coupling is the size of eQVzz/h, for the isotope's tabulated quadrupole moment Q (Stone, IAEA, INDC(NDS)-0833, 2021). A site's number counts its element's sites in the structure's order.", "Spin–orbit coupling is left out, which can move the gradients at and beside Ta and Pt. In our tests it moved some heavy elements' by next to nothing, and Bi's in Bi₂Se₃ by over half."], "caution": "Some of these results are doubtful; see the notes after them.", "values": {"sites": {"Ta": {"Vzz_1e21_V_per_m2": -3.62, "asymmetry": 0.53, "isotope": "181Ta", "quadrupole_coupling_size_MHz": 277, "highest_NQR_line_MHz": 57.7}, "Nb": {"Vzz_1e21_V_per_m2": -2.96, "asymmetry": 0.54, "isotope": "93Nb", "quadrupole_coupling_size_MHz": 22.9, "highest_NQR_line_MHz": 3.73}, "Pt1": {"Vzz_1e21_V_per_m2": -4.7, "asymmetry": 0.95, "Vzz_axis": "along c"}, "Pt2": {"Vzz_1e21_V_per_m2": -16.9, "asymmetry": 0.11, "Vzz_axis": "at 84° to its shortest bond (to Pt)"}}}, "structure": {"cell": {"a": 13.898, "b": 2.8, "c": 4.983}, "sites": [["Ta", "4i", 0.0831, 0, 0.1566], ["Nb", "2e", 0.25, 0, 0.4977], ["Pt", "2f", 0.25, 0.5, 0.9975], ["Pt", "4j", 0.083, 0.5, 0.6583]], "relaxed_in": "r²SCAN", "starting_structure": "a calculated one from the Open Quantum Materials Database"}, "ground_state": {"method": "r²SCAN", "program": "dft", "energy_above_hull_meV_per_atom": 4, "magnetic_order": "none"}, "notes_on_the_results": {"notes": ["At Pt1, a coarser mesh of k-points changes the gradient by 6%.", "By Löwdin's projections in the DFT code, Pt1's d orbitals hold 8.82 electrons, and dxy + dx²−y² − (dxz + dyz)/2 − dz² is 0.00, with z along the axis of Vzz; Pt2's d orbitals hold 8.82 electrons, and dxy + dx²−y² − (dxz + dyz)/2 − dz² is +0.03, with z along the axis of Vzz. These counts move charge from anions to cations, so they compare only between sites with like neighbours, and to about 0.03 electron. A positive imbalance makes Vzz more positive, but uneven p orbitals, which aren't counted, often outweigh it.", "The gradient at Pt1 and Pt2 is what is left of large parts that cancel.", "At Ta and Nb, a coarser mesh of k-points may change the gradient by up to a quarter, or by 0.04 × 10²¹ V/m² where it is small.", "We haven't compared a gradient at Pt1 and Pt2 with measurement, so the known error doesn't cover it.", "Where the asymmetry is near 1, Vzz's sign and axis say little."]}, "run_times": {"this_property": ["r²SCAN single point with electric field gradients (12 atoms, 1,020 k-points): 2.2 min on 4 vCPUs (Intel Xeon).", "r²SCAN single point with electric field gradients on a coarser k-mesh as a check (12 atoms, 450 k-points): 48 s on 4 vCPUs (Intel Xeon).", "r²SCAN single point (12 atoms, 450 k-points): 51 s on 4 vCPUs (AMD EPYC).", "Together these used 16 vCPU-minutes."]}}